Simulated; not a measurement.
{"formula": "ScSe2I2", "space_group": "P-1", "property": "relaxed structure and formation energy", "method": {"name": "r²SCAN+rVV10", "program": "dft", "known_error": "On layered crystals in our tests, it missed measured formation enthalpies by 0.08 eV per atom and volumes by 1.9% on average. Its competing phases and elements may have used any of our builds. Put on one zero, their energies agreed within 0.13 meV per atom in nine of ten, but about one magnetic run in fifty ended in another state."}, "notes": ["A learned potential took the relaxation's first steps, and DFT finished it. No distortion of lower symmetry was looked for, except any that an order of spins or orbitals brings, so the crystal may be unstable against one.", "The values with spin–orbit coupling rest on a further run, with no atom moved. All the others leave it out.", "The hull is built from a list of measured and predicted phases of these elements, in the same method. Most of those were relaxed by a learned potential and then loosely by DFT, which in a few left the potential's cell as it was.", "In our tests the cohesive energies of 22 transition metals missed by 0.4 eV per atom on average, and a compound carries its elements' errors in proportion.", "A label such as Se1 counts that element's sites, in the structure's order.", "The formation energy is relative to hcp Sc (ferromagnetic in r²SCAN+rVV10, unlike the real metal; the moments lower that metal by about 40 meV per Sc atom), trigonal Se and solid I₂.", "Our list of phases has no other structure of this formula, so none was compared."], "caution": "Some of these results are doubtful; see the notes after them.", "values": {"formation_energy_eV_per_atom": -1.009, "energy_above_hull_meV_per_atom": 88, "cohesive_energy_eV_per_atom": 3.51, "band_gap_eV": 1.1, "gap_is_direct": false, "least_direct_gap_eV": 1.16, "density_g_per_cm3": 4.48, "volume_Å3_per_atom": 33.86, "magnetic_order": "none", "formation_energy_with_spin_orbit_eV_per_atom": -1.0, "band_gap_with_spin_orbit_eV": 1.04, "least_direct_gap_with_spin_orbit_eV": 1.08, "dimensions_of_bonding": 2, "is_polar": false, "nearest_neighbours_Å": {"Se–Se": 2.26, "Sc–Se": 2.81, "Sc–I": 2.86}, "neighbours": {"Sc": "4 Se at 2.81 to 2.84 Å and 4 I (2 at 2.86, 1 at 3.04 and 1 at 3.09 Å)", "Se1": "1 Se at 2.26 Å and 2 Sc at 2.83 and 2.84 Å", "Se2": "1 Se at 2.26 Å and 2 Sc at 2.81 and 2.82 Å", "I1": "2 Sc at 2.86 and 3.04 Å (98° apart)", "I2": "2 Sc at 2.86 and 3.09 Å (99° apart)"}, "lowest_mixture_of_other_formulas": [{"formula": "ScI3", "space_group": "R-3", "share_of_atoms": 0.4, "formation_energy_eV_per_atom": -1.437, "structure_is_by_analogy": true}, {"formula": "ScSeI", "space_group": "Pmmn", "share_of_atoms": 0.3, "formation_energy_eV_per_atom": -1.739, "structure_is_from": "Alexandria"}, {"formula": "Se", "share_of_atoms": 0.3}], "energy_above_that_mixture_meV_per_atom": 88}, "structure": {"cell": {"a": 7.453, "b": 7.679, "c": 7.81, "alpha": 62.24, "beta": 86.68, "gamma": 61.21}, "sites": [["Sc", "2i", 0.1528, 0.1892, 0.4971], ["Se", "2i", 0.0587, 0.335, 0.7814], ["Se", "2i", 0.2268, 0.5401, 0.4283], ["I", "2i", 0.1664, 0.7709, 0.7663], ["I", "2i", 0.41, 0.0809, 0.234]], "relaxed_in": "r²SCAN+rVV10", "before_relaxation": {"source": "a calculated one from the Alexandria database", "space_group": "P-1", "cell": {"a": 7.646, "b": 7.791, "c": 8.076, "alpha": 65.94, "beta": 89.73, "gamma": 60.84}, "sites": [["Sc", "2i", 0.1555, 0.1836, 0.4992], ["Se", "2i", 0.0637, 0.3526, 0.765], ["Se", "2i", 0.2205, 0.5325, 0.4399], ["I", "2i", 0.1478, 0.8004, 0.7573], ["I", "2i", 0.4099, 0.0835, 0.2445]]}}, "notes_on_the_results": {"notes": ["Through its 4 Se and 4 I, Sc shares a face with 1 Sc, and edges with 2 Sc.", "The strongest bonds, judged by their lengths, form layers, and the shortest contact between those is Se–I at 3.59 Å.", "No moments survive from a start with parallel spins.", "The band gap is indirect, from a point near k = (−0.08, 0.39, 0.55) to Γ. The least direct gap lies at a point near k = (0.04, 0.4, 0.11). Here k is in the reciprocal axes of the conventional cell.", "At its size, the gap in r²SCAN+rVV10 is typically 20 to 40% too narrow, by our tests, and can be under half the real one."]}, "run_times": {"relaxation_and_ground_state": ["The learned potential PET-MAD, first guess at the structure, which DFT may not use (10 atoms): 11 s on 4 vCPUs (Intel Xeon).", "r²SCAN+rVV10 single point, 2 runs (10 atoms, 3×3×3 k-mesh): 11 s and 13 s (spin-polarised) on 4 vCPUs.", "r²SCAN+rVV10 relaxation, 2 runs (10 atoms): 13 s (5×5×5 k-mesh, 2 steps) and 18 s (3×3×3 k-mesh, 9 steps) on 16 vCPUs (Intel Xeon).", "r²SCAN+rVV10 single point with band energies, 3 runs (10 atoms, 3×3×3 k-mesh): from 7 s (bands at 125 k-points) to 8 s (bands at 30 k-points) on 16 vCPUs, summing to 23 s.", "r²SCAN+rVV10+SOC single point with band energies (10 atoms, 3×3×3 k-mesh, bands at 17 k-points): 30 s on 16 vCPUs (Intel Xeon).", "Together these used 25 vCPU-minutes."]}}